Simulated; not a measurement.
{"formula": "FeCu3Zn4", "space_group": "P4/mmm", "property": "magnetic moments under pressure", "method": {"name": "r²SCAN, from cells of slightly less and more volume with the shape and atoms relaxed, at 0 K", "program": "dft", "known_error": "In our tests of r²SCAN on three strongly magnetic metals, the net moment's fall with pressure was within 12% of the measured one in two of them, but three times too small in YFe₂, and in 29 crystals whose d ln m/d ln V was 1 or more, another meta-GGA found no magnetic order in half, and typically differed by a factor of two in the rest."}, "notes": ["The remaining notes are on the crystal's structure and ground state.", "r²SCAN puts the magnetic metals Cr, Fe and Co too low in energy beside many of their compounds, so one that has been made can seem unstable, most of all where that element is among its competing phases.", "r²SCAN can give a metal moments that are too large, or that the real one lacks, and can choose the wrong order."], "caution": "The crystal's structure or ground state is in some doubt; see the notes after the results.", "structure": {"cell": {"a": 2.638, "c": 14.35}, "sites": [["Fe", "1a", 0, 0, 0], ["Cu", "1b", 0, 0, 0.5], ["Cu", "2g", 0, 0, 0.2529], ["Zn", "2h", 0.5, 0.5, 0.1287], ["Zn", "2h", 0.5, 0.5, 0.3763]], "relaxed_in": "r²SCAN", "starting_structure": "a calculated one from the Alexandria database"}, "values": {"log_moment_slope_with_log_volume": 0.68, "hydrostatic_bulk_modulus_GPa": 133}, "ground_state": {"method": "r²SCAN", "program": "dft", "energy_above_hull_meV_per_atom": 31, "magnetic_order": "antiferromagnetic", "kind_of_order_is_decided_in_this_method": false}, "notes_on_the_results": {"notes": ["With 2% less and more volume (steps of 0.02 in ln V), and the shape and atoms relaxed, in the same magnetic order, the pressure changes by +2.79 and −2.53 GPa, which is a bulk modulus of 133 GPa. Each 1% of volume changes a by 0.34% and c by 0.31%.", "The integral of the spin density's size, which is 0.39 μB per atom, changes by −1.36% when squeezed and by +1.34% when stretched, so d ln m/d ln V is 0.68.", "The remaining notes are on the crystal's structure and ground state.", "The magnetic order is undecided, since the lowest states are too close to rank with confidence."]}, "run_times": {"this_property": ["r²SCAN relaxation in a fixed cell, 7 runs (16 atoms, 450 k-points, spin-polarised): from 27 s (1 step) to 47 s (3 steps) on 16 vCPUs (AMD EPYC), summing to 4.3 min."]}}